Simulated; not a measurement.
{"formula": "RaPb(SO4)2", "space_group": "Pmc2_1", "property": "relaxed structure and formation energy", "method": {"name": "r²SCAN", "program": "dft", "known_error": "On oxides and halides in our tests, it missed measured formation enthalpies by 0.07 eV per atom and volumes by 1% on average."}, "notes": ["A learned potential took the relaxation's first steps, and DFT finished it. No distortion of lower symmetry was looked for, except any that an order of spins or orbitals brings, so the crystal may be unstable against one.", "The values with spin–orbit coupling rest on a further run, with no atom moved. All the others leave it out. In our tests on four compounds of Pb, formation energies lay 0.12 eV per atom below measured enthalpies on average without the coupling, and 0.03 below with it.", "The hull is built from a list of measured and predicted phases of these elements, in the same method. Most of those were relaxed by a learned potential and then loosely by DFT, which in a few left the potential's cell as it was.", "Without spin–orbit coupling, which lowers free atoms of Tl, Pb, Bi and Po, the cohesive energy is too high.", "A label such as S1 counts that element's sites, in the structure's order.", "The formation energy is relative to bcc Ra, fcc Pb, orthorhombic S₈ and O₂ molecules.", "Our list of phases has no other structure of this formula, so none was compared.", "Nearly all the compounds of Ra from which the hull is built are copies of like elements' compounds, so a missing competing phase is likelier than usual.", "Radium has no stable isotope, so this crystal is radioactive.", "The gap in r²SCAN is typically 20 to 30% too narrow, by our tests.", "With spin–orbit coupling a gap in r²SCAN is usually too narrow, so it needn't be nearer the real one than the gap without."], "values": {"formation_energy_eV_per_atom": -1.992, "energy_above_hull_meV_per_atom": 9, "cohesive_energy_eV_per_atom": 4.73, "band_gap_eV": 5.24, "gap_is_direct": true, "least_direct_gap_eV": 5.24, "density_g_per_cm3": 6.04, "volume_Å3_per_atom": 14.34, "magnetic_order": "none", "formation_energy_with_spin_orbit_eV_per_atom": -1.958, "band_gap_with_spin_orbit_eV": 4.44, "least_direct_gap_with_spin_orbit_eV": 4.44, "dimensions_of_bonding": 3, "is_polar": true, "nearest_neighbours_Å": {"S–O": 1.46, "Pb–O": 2.57, "Ra–O": 2.82}, "neighbours": {"Ra": "13 O at 2.82 to 3.23 Å", "Pb": "10 O at 2.57 to 3.05 Å", "S1 and S2": "4 O at 1.46 to 1.50 Å", "O1": "1 S at 1.46 Å and 2 Ra at 2.88 and 3.23 Å", "O2": "1 S at 1.49 Å, 2 Pb at 2.96 Å and 1 Ra at 2.96 Å", "O3 and O4": "1 S at 1.47 to 1.48 Å, 1 Pb at 2.70 to 2.91 Å and 2 Ra at 3.19 Å", "O5": "1 S at 1.50 Å, 2 Pb at 2.57 and 3.05 Å and 1 Ra at 3.02 Å", "O6": "1 S at 1.49 Å, 1 Pb at 2.70 Å and 2 Ra at 2.82 and 2.84 Å"}, "shortest_distances_of_other_pairs_Å": {"Pb–S": 3.34, "Ra–S": 3.56}, "lowest_mixture_of_other_formulas": [{"formula": "PbSO4", "space_group": "Pnma", "share_of_atoms": 0.5, "formation_energy_eV_per_atom": -1.587}, {"formula": "RaSO4", "space_group": "Pnma", "share_of_atoms": 0.5, "formation_energy_eV_per_atom": -2.415, "structure_is_by_analogy": true}], "energy_above_that_mixture_meV_per_atom": 9}, "structure": {"cell": {"a": 5.506, "b": 7.003, "c": 8.922}, "sites": [["Ra", "2a", 0, 0.0785, 0], ["Pb", "2b", 0.5, 0.404, 0.3424], ["S", "2a", 0, 0.4304, 0.6031], ["S", "2b", 0.5, 0.0548, 0.7401], ["O", "2a", 0, 0.2865, 0.7215], ["O", "2a", 0, 0.3402, 0.4524], ["O", "2b", 0.5, 0.1257, 0.5851], ["O", "2b", 0.5, 0.2106, 0.852], ["O", "4c", 0.2208, 0.4453, 0.1135], ["O", "4c", 0.2849, 0.0714, 0.265]], "relaxed_in": "r²SCAN", "before_relaxation": {"source": "a guess, made by putting other elements into another crystal's structure, with its cell estimated from like compounds, by learned potentials and a fit to DFT's volumes", "space_group": "Pmc2_1", "cell": {"a": 5.521, "b": 7.137, "c": 8.785}, "sites": [["Ra", "2a", 0, 0.0954, 0], ["Pb", "2b", 0.5, 0.4027, 0.3579], ["S", "2a", 0, 0.4298, 0.6017], ["S", "2b", 0.5, 0.061, 0.7422], ["O", "2a", 0, 0.2924, 0.725], ["O", "2a", 0, 0.338, 0.4497], ["O", "2b", 0.5, 0.1371, 0.5861], ["O", "2b", 0.5, 0.2111, 0.8594], ["O", "4c", 0.2218, 0.4486, 0.1111], ["O", "4c", 0.2848, 0.0631, 0.265]]}}, "notes_on_the_results": {"notes": ["Through its 13 O, Ra shares faces with 2 Ra and 2 Pb, edges with 2 Ra, 4 Pb and 6 S, and a corner with 1 S. Through its 10 O, Pb shares faces with 2 Ra, edges with 4 Ra, 2 Pb and 3 S, and corners with 2 Pb and 4 S. Through its 4 O, S1 shares edges with 2 Ra and 2 Pb, and corners with 1 Ra and 2 Pb. Through its 4 O, S2 shares edges with 4 Ra and 1 Pb, and corners with 2 Pb.", "The relaxed crystal is itself among the listed phases, one built by analogy with a form of BaPbS₂O₈.", "No moments survive from a start with parallel spins.", "The band gap is direct, at the zone-boundary point k = (0.5, 0.5, 0). Here k is in the reciprocal axes of the conventional cell."]}, "run_times": {"relaxation_and_ground_state": ["The learned potential PET-MAD, first guess at the structure, which DFT may not use (24 atoms): 16 s on 4 vCPUs (AMD EPYC).", "r²SCAN single point, 2 runs (24 atoms): 38 s (24 k-points) and 3.7 min (36 k-points, spin-polarised) on 4 vCPUs (Intel Xeon).", "r²SCAN relaxation, 2 runs (24 atoms): 86 s (120 k-points, 2 steps) and 2.4 min (36 k-points, 12 steps) on 16 vCPUs (Intel Xeon).", "r²SCAN single point with band energies (24 atoms, 36 k-points, bands at 57 k-points): 56 s on 16 vCPUs (Intel Xeon).", "r²SCAN single point with band energies, 2 runs (24 atoms, 36 k-points): 76 s (bands at 14 k-points) and 76 s (bands at 8 k-points) on 4 vCPUs (Intel Xeon).", "r²SCAN+SOC single point with band energies, 2 runs (24 atoms, 24 k-points): 2.7 min (bands at 13 k-points) and 14 min (with a search for the band edges over many further k-points) on 16 vCPUs (Intel Xeon).", "Together these used 6.1 vCPU-hours."]}}